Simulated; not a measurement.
{"formula": "Dy2Tc2O7", "space_group": "Fd-3m", "property": "magnetic ground state among collinear orders", "method": {"name": "r²SCAN", "program": "our DFT code", "known_error": "On insulators without a U in our tests, it told rightly whether a magnet has a net moment or is an antiferromagnet in 124 of 135, missed measured ordered moments by 0.4 μB on average, and gave an order to 9 of 22 that really have none. Its competing phases and elements may have used one too. Put on one zero, their energies agreed within 0.13 meV per atom in nine of ten, but about one magnetic run in fifty ended in another state."}, "notes": ["The moments are spins alone, and a site's is that within a sphere whose radius is about 0.4 of its atom's shortest bond. That holds only a third to three quarters of a 4d or 5d ion's spin.", "A label such as O2 counts that element's sites, in the structure's order.", "Dy is calculated as trivalent, with its 4f electrons held in the core, so their moment and levels are left out. Its PAW file is pslibrary's, regenerated with an added f projector that was set by agreement with VASP."], "caution": "Some of these results are doubtful; see the notes after them.", "values": {"magnetic_order_without_4f_moments": "antiferromagnetic", "kind_of_order_is_decided_in_this_method": true, "net_moment_without_4f_moments_μB_per_formula_unit": 0.0, "site_moments_without_4f_moments_μB": {"Tc": [1.7, -1.7], "O2": [0.09, -0.09, 0.0]}, "list_of_orders": [{"order": "the ground state's order (spins opposed in 2/3 of the Tc–Tc pairs at 3.61 Å and 1/3 at 6.26 Å)", "energy_meV_per_magnetic_atom": -46}, {"order": "spins opposed in 2/3 of the Tc–Tc pairs at 3.61 Å and 2/3 at 6.26 Å", "energy_meV_per_magnetic_atom": -39}, {"order": "spins opposed in 1/3 of the Tc–Tc pairs at 3.61 Å and 2/3 at 6.26 Å", "energy_meV_per_magnetic_atom": -30}, {"order": "spins opposed in half of the Tc–Tc pairs at 3.61 Å and half at 6.26 Å", "energy_meV_per_magnetic_atom": -30}, {"order": "parallel spins", "energy_meV_per_magnetic_atom": 0}]}, "structure": {"origin_choice": 2, "cell": {"a": 10.21}, "sites": [["Dy", "16c", 0, 0, 0], ["Tc", "16d", 0.5, 0.5, 0.5], ["O", "8a", 0.125, 0.125, 0.125], ["O", "48f", 0.4132, 0.125, 0.125]], "relaxed_in": "r²SCAN", "starting_structure": "a calculated one from the Materials Project"}, "ground_state": {"method": "r²SCAN", "program": "our DFT code", "energy_above_hull_meV_per_atom": 0}, "notes_on_the_results": {"notes": ["By their coarse meshes of k-points, the list's energies can be several meV off.", "Spins are opposed in 2/3 of the Tc–Tc pairs at 3.61 Å.", "This is the lowest state found from six collinear starts. The list's distances and energies, per Tc, are from rougher runs with fewer k-points, on the structure relaxed from parallel spins. With the two compared states relaxed and with the full k-points, this state lies 49 meV per Tc below parallel spins. The list leaves out the state without moments, which lies at +1074.", "In its magnetic order, a distortion shifts atoms by up to 0.01 Å, which is averaged out in the structure that is given.", "Without a U, the gap in r²SCAN of a compound with moments on an open d shell can be several times too narrow."]}}